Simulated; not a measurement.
{"formula": "AcRhPN", "space_group": "P4/nmm", "property": "band gap", "method": {"name": "HSE06, without phonons or spin–orbit coupling, but for the values that name the coupling", "program": "dft", "known_error": "In our tests HSE06 closed several narrow gaps, of up to 0.3 eV, and an optical one of 0.75 eV. A zero can also be false where the real crystal has a lower symmetry."}, "notes": ["The calculation keeps the crystal's symmetry, so it could miss a gap that needs orbitals or charges to order, or atoms to pair."], "values": {"band_gap_eV": 0.0, "band_gap_with_spin_orbit_eV": 0.0}, "structure": {"origin_choice": 2, "cell": {"a": 4.009, "c": 8.374}, "sites": [["Ac", "2c", 0.25, 0.25, 0.333], ["Rh", "2a", 0.75, 0.25, 0], ["P", "2c", 0.25, 0.25, 0.8476], ["N", "2c", 0.25, 0.25, 0.644]], "relaxed_in": "r²SCAN", "starting_structure": "a calculated one from the Alexandria database"}, "ground_state": {"method": "r²SCAN", "program": "dft", "energy_above_hull_meV_per_atom": 0, "band_gap_eV": 0.0, "band_gap_with_spin_orbit_eV": 0.0, "magnetic_order": "none"}, "notes_on_the_results": {"notes": ["When HSE06 is made self-consistent with spin–orbit coupling, there is still no gap."]}, "run_times": {"this_property": ["HSE06 single point with band energies (8 atoms, 128 k-points, bands at 7 k-points): 17 s on 16 vCPUs (AMD EPYC).", "HSE06 single point (8 atoms, 128 k-points): 31 s on 16 vCPUs (Intel Xeon).", "r²SCAN+SOC single point with band energies (8 atoms, 192 k-points, with a search for the band edges over many further k-points): 1.7 min on 16 vCPUs (Intel Xeon).", "HSE06+SOC single point with band energies (8 atoms, 128 k-points, bands at 3 k-points): 2.1 h on 32 vCPUs (Intel Xeon).", "Together these used 66 vCPU-hours."]}}